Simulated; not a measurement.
{"formula": "NiGaRhO4", "space_group": "P4_122", "property": "electric field gradients and quadrupole couplings", "method": {"name": "r²SCAN+U (U = 2.4 eV on Ni)", "program": "our DFT code", "known_error": "In our tests on 74 crystals, none a known magnet or with a U, 83 quadrupole couplings lay typically 10% from the measured ones, but small ones can be far off, and in four salts with nearly degenerate d orbitals Fe's Mössbauer splittings were mostly 1.6 to 3 times too large."}, "notes": ["The gradients are for atoms at rest. Vzz is the tensor's principal value of largest size. A coupling is the size of eQVzz/h, for the isotope's tabulated quadrupole moment Q (Stone, IAEA, INDC(NDS)-0833, 2021). A site's number counts its element's sites in the structure's order.", "The gradient at Ni is less sure than the known error says. In our repeats of gradients over 0.3 × 10²¹ V/m² that passed our other checks, our DFT code's and VASP's sizes differed by over a quarter at 17 of 48 sites of Ni and 12 of 44 of Ir, against 4% of all others.", "The gradients are those of the magnetic state, whose order, uneven filling of the orbitals or slight distortion can give a site a gradient or an asymmetry that the structure's symmetry forbids. Where it makes a site's atoms differ, the largest is given. An NQR line leaves out the hyperfine field of that order, which would split it.", "The remaining notes are on the crystal's structure and ground state.", "In our tests on oxides of divalent Mn or Ni, the gap in r²SCAN with a U was mostly too narrow, by up to 1.8 eV.", "r²SCAN+U can choose the wrong magnetic order, or give one to a crystal that really has none."], "caution": "Some of these results are doubtful; see the notes after them.", "values": {"sites": {"Ni": {"Vzz_1e21_V_per_m2": -0.49, "asymmetry": 0.81, "isotope": "61Ni", "quadrupole_coupling_size_MHz": 1.92, "highest_NQR_line_MHz": 1.06}, "Ga": {"Vzz_1e21_V_per_m2": -2.16, "asymmetry": 0.85, "Vzz_axis": "at 35° to its shortest bond (to O)", "isotope": "69Ga", "quadrupole_coupling_size_MHz": 8.92, "highest_NQR_line_MHz": 4.97}, "Rh": {"Vzz_1e21_V_per_m2": -1.43, "asymmetry": 0.9}, "O1": {"Vzz_1e21_V_per_m2": 7.21, "asymmetry": 0.82, "isotope": "17O", "quadrupole_coupling_size_MHz": 4.46, "highest_NQR_line_MHz": 1.22}, "O2": {"Vzz_1e21_V_per_m2": -6.61, "asymmetry": 0.7, "isotope": "17O", "quadrupole_coupling_size_MHz": 4.09, "highest_NQR_line_MHz": 1.14}}}, "structure": {"cell": {"a": 5.918, "c": 8.356}, "sites": [["Ni", "4a", 0, 0.2412, 0], ["Ga", "4c", 0.2519, 0.2519, 0.375], ["Rh", "4b", 0.5, 0.2446, 0], ["O", "8d", 0.0051, 0.2526, 0.7533], ["O", "8d", 0.2512, 0.4876, 0.9945]], "relaxed_in": "r²SCAN+U (U = 2.4 eV on Ni)", "starting_structure": "a calculated one from the Open Quantum Materials Database"}, "ground_state": {"method": "r²SCAN+U", "program": "our DFT code", "energy_above_hull_meV_per_atom": 0, "magnetic_order": "antiferromagnetic"}, "notes_on_the_results": {"notes": ["By Löwdin's projections, Ga's p orbital along the axis of Vzz holds 0.43 electrons, and the two across it 0.42 each on average. These counts move charge from anions to cations, so they compare only between sites with like neighbours, and to about 0.03 electron. In our tests an imbalance of under 0.2 electron followed the gradient poorly.", "Where the asymmetry is near 1, Vzz's sign and axis say little."]}, "run_times": {"this_property": ["Our DFT code, r²SCAN+U single point with electric field gradients (56 atoms, 96 k-points, spin-polarised): 1.8 min on 16 vCPUs (AMD EPYC).", "Our DFT code, r²SCAN+U single point (56 atoms, 96 k-points, spin-polarised): 2.2 min on 16 vCPUs (AMD EPYC).", "Together these used 64 vCPU-minutes."]}}